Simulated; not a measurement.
{"formula": "Ca4YPt5", "space_group": "P4/mmm", "property": "Bader charges", "method": {"name": "r²SCAN, with Bader's analysis of the density", "program": "our DFT code", "known_error": "In our tests on over 100 crystals, our DFT code's and VASP's mean charges of an element differed by 0.01 e in the median, and by about 0.3 e at most, in perchlorates, where our DFT code's match a calculation with all the electrons."}, "notes": ["Sites are numbered by element in the order of the structure's list, and are given only where an element's atoms differ by 0.05 e or more.", "A Bader charge is not an oxidation state: in a salt it's usually smaller, and in an alloy it also counts how the atoms share the space.", "Our own script averages the atoms' charges, and gives any maximum of the density on a bond between two like atoms of a non-metal or metalloid to those atoms.", "Electrons between the atoms, as in an electride, count as an atom's unless the density has a maximum there.", "The values leave out spin–orbit coupling."], "values": {"mean_charges_e": {"Ca": 1.37, "Y": 1.77, "Pt": -1.45}, "charges_of_unlike_sites_e": {"Pt1": -1.39, "Pt2": -1.51, "Pt3": -1.42}, "mean_basin_volumes_Å3": {"Ca": 12.6, "Y": 13.9, "Pt": 29.0}}, "structure": {"cell": {"a": 3.473, "c": 17.381}, "sites": [["Ca", "2g", 0, 0, 0.203], ["Ca", "2g", 0, 0, 0.4009], ["Y", "1a", 0, 0, 0], ["Pt", "1d", 0.5, 0.5, 0.5], ["Pt", "2h", 0.5, 0.5, 0.0937], ["Pt", "2h", 0.5, 0.5, 0.3005]], "relaxed_in": "r²SCAN", "starting_structure": "a calculated one from the Alexandria database"}, "ground_state": {"method": "r²SCAN", "program": "our DFT code", "energy_above_hull_meV_per_atom": 33, "magnetic_order": "none"}, "run_times": {"this_property": ["Our DFT code, r²SCAN single point with Bader charges (10 atoms, 392 k-points): 27 s on 4 vCPUs (AMD EPYC)."]}}